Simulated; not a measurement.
{"formula": "BaCu2O4", "space_group": "I4_1/a", "property": "Seebeck coefficient against doping and temperature", "of": {"carriers": "holes"}, "method": {"name": "Boltzmann equation at a constant relaxation time, on r²SCAN's bands with spin–orbit coupling", "program": "The DFT code and BoltzTraP2 26.3.1", "known_error": "In our only tests with gaps over 1 eV in r²SCAN, on three oxides and TiCoSb, whose gaps reach 2.2 eV, it fell short of all 14 measured coefficients, typically by a third."}, "notes": ["BoltzTraP2 interpolated the bands from 188 k-points that symmetry leaves distinct, and misses further points near the edges by about 1 meV.", "Each mass is that of one parabolic band with as many holes and the same conductivity or Seebeck coefficient. Those are of the holes alone, and count the undoped crystal's own among them.", "The values without an axis are for grains of all orientations side by side.", "While one sign of carrier conducts, the coefficient depends on how the relaxation time changes with energy, and not on its length. The second set of values has scattering in proportion to the density of states, which in doped crystals missed measurements by more, nearly always falling short, and sometimes had the wrong sign.", "Doping only moves the Fermi level in the static crystal's bands, which is crude at 10²¹ per cm³. Phonon drag and polarons are left out, and whether the crystal can be so doped or so heated isn't calculated.", "The remaining notes are on the crystal's structure and ground state.", "In our tests on oxides and fluorides of Cu or Ag that is beyond divalent, the gap in r²SCAN was typically 45 to 65% narrower than HSE06's, which may itself be too wide."], "caution": "Some of these results are doubtful; see the notes after them.", "structure": {"origin_choice": 2, "cell": {"a": 6.27, "c": 9.456}, "sites": [["Ba", "4a", 0, 0.25, 0.125], ["Cu", "8d", 0, 0, 0.5], ["O", "16f", 0.1462, 0.0058, 0.6682]], "relaxed_in": "r²SCAN", "starting_structure": "a calculated one, made by putting other elements into a structure from the Materials Project or the Crystallography Open Database and relaxing it with the learned potential PET-OMat"}, "values": {"net_doping_per_cm3": [1e+18, 1e+19, 1e+20, 1e+21], "seebeck_coefficient_microvolt_per_K": {"300 K": [843, 645, 447, 251], "600 K": [789, 700, 503, 304], "900 K": [132, 332, 510, 326]}, "seebeck_coefficient_with_scattering_by_density_of_states_microvolt_per_K": {"300 K": [816, 618, 421, 235], "600 K": [642, 712, 518, 322], "900 K": [-300, -66, 499, 347]}, "seebeck_coefficient_by_axis_microvolt_per_K": {"a": {"300 K": [834, 635, 437, 241], "600 K": [776, 695, 498, 300], "900 K": [96, 304, 509, 326]}, "c": {"300 K": [861, 663, 465, 268], "600 K": [810, 706, 509, 310], "900 K": [190, 375, 512, 325]}}, "conductivity_over_relaxation_time_1e18_per_ohm_m_s": {"300 K": [0.0036, 0.036, 0.35, 3.4], "600 K": [0.0032, 0.028, 0.28, 2.7], "900 K": [0.049, 0.056, 0.25, 2.4]}, "conductivity_over_relaxation_time_by_axis_1e18_per_ohm_m_s": {"a": {"300 K": [0.0034, 0.034, 0.34, 3.2], "600 K": [0.0029, 0.025, 0.25, 2.4], "900 K": [0.046, 0.052, 0.22, 2.2]}, "c": {"300 K": [0.0038, 0.038, 0.38, 3.7], "600 K": [0.0037, 0.033, 0.33, 3.2], "900 K": [0.055, 0.065, 0.3, 2.9]}}, "undoped_seebeck_coefficient_microvolt_per_K": {"600 K": 219, "900 K": 105}, "undoped_seebeck_coefficient_with_scattering_by_density_of_states_microvolt_per_K": {"600 K": -299, "900 K": -322}, "undoped_seebeck_coefficient_by_axis_microvolt_per_K": {"a": {"600 K": 171, "900 K": 69}, "c": {"600 K": 300, "900 K": 165}}, "undoped_conductivity_over_relaxation_time_1e18_per_ohm_m_s": {"600 K": 0.0014, "900 K": 0.049}, "undoped_conductivity_over_relaxation_time_by_axis_1e18_per_ohm_m_s": {"a": {"600 K": 0.0014, "900 K": 0.046}, "c": {"600 K": 0.0016, "900 K": 0.055}}, "undoped_carriers_of_each_sign_per_cm3": {"600 K": 3.2e+17, "900 K": 1.1e+19}, "fermi_level_below_the_valence_band_top_eV": {"300 K": [-0.2, -0.14, -0.08, -0.02], "600 K": [-0.44, -0.33, -0.21, -0.09], "900 K": [-0.51, -0.48, -0.34, -0.16]}, "conductivity_mass_in_electron_masses": {"300 K": [7.9, 7.9, 8.0, 8.4], "600 K": [10, 10, 10, 10], "900 K": [12, 12, 12, 12]}, "seebeck_mass_in_electron_masses": {"300 K": [15, 15, 15, 15], "600 K": [12, 12, 12, 11], "900 K": [9.2, 9.2, 9.2, 9.0]}, "highest_power_factor_over_relaxation_time_1e10_W_per_m_K2_s": {"300 K": 21, "600 K": 25, "900 K": 26}, "doping_at_that_power_factor_per_cm3": {"300 K": 1e+21, "600 K": 1e+21, "900 K": 1e+21}, "seebeck_coefficient_at_that_power_factor_microvolt_per_K": {"300 K": 251, "600 K": 304, "900 K": 326}, "gap_of_these_bands_eV": 1.01}, "ground_state": {"method": "r²SCAN", "program": "dft", "energy_above_hull_meV_per_atom": 42, "magnetic_order": "none"}, "notes_on_the_results": {"notes": ["The undoped crystal's own electrons and holes change the coefficient by 10 μV/K or more up to 10¹⁸ per cm³ at 600 K and up to 10²⁰ at 900 K, and the second set's often at heavier doping and lower temperature too. Those values hang on the gap, and on giving electrons and holes the same relaxation time. r²SCAN usually makes a gap too narrow. HSE06 gives these bands a gap of 2.22 eV.", "The holes are so heavy that they may hop rather than move in bands, which the calculation assumes.", "The bands have a gap of 1.01 eV, against a gap of 1.01 eV without spin–orbit coupling.", "Within 0.3 eV of their top, the valence bands have maxima at a point near k = (0.35, 0.57, 0.06) (4 valleys), at the zone-boundary point k = (0.5, 0.5, 0) (2 valleys, 0.04 eV lower), at Γ (one valley, 0.04 eV lower), at Γ (one valley, 0.07 eV lower) and further off at other points. Here k is in the reciprocal axes of the conventional cell. Valleys with a barrier of under 15 meV between them count as one.", "The undoped values hang on the gap, and the coefficient above all on the assumption that electrons and holes have the same relaxation time. At 600 and 900 K the two sets disagree even in its sign, so the bands alone don't settle it. At 300 K the gap is too wide for the sums to give them.", "The highest power factor is sought among the dopings of 10¹⁷ to 10²¹ per cm³ that give the coefficient the carriers' own sign, and leave the Fermi level within 0.5 eV of the gap. At 300, 600 and 900 K it is still rising at one of those limits.", "The remaining notes are on the crystal's structure and ground state.", "The crystal lies 42 meV per atom above another structure of this formula, one from our own calculations in space group Cmmm."]}, "run_times": {"this_property": ["r²SCAN+SOC single point with band energies, 3 runs (14 atoms, 4×4×4 k-mesh): from 10 s (bands at 12 k-points) to 46 s (bands at 180 k-points) on 16 vCPUs (AMD EPYC), summing to 72 s.", "BoltzTraP2, band interpolation and Boltzmann transport (14 atoms, 16 bands, 188 irreducible k-points): 8 s on 4 vCPUs (AMD EPYC).", "BoltzTraP2, band interpolation and search for valleys (14 atoms, 16 bands, 188 irreducible k-points): 7 s on 4 vCPUs (AMD EPYC).", "Together these used 20 vCPU-minutes."]}}